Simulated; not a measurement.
{"formula": "BaMnFeF7", "space_group": "P2_1/c", "property": "magnetic ground state among collinear orders", "method": {"name": "r²SCAN+U (U = 1.7 eV on Mn and 2.5 eV on Fe)", "program": "dft", "known_error": "On oxides and halides with a U in our tests, it told rightly whether a magnet has a net moment or is an antiferromagnet in 158 of 184, missed measured ordered moments by 0.3 μB on average, and gave an order to 10 of 11 that really have none. Its competing phases and elements may have used one too. Put on one zero, their energies agreed within 0.13 meV per atom in nine of ten, but about one magnetic run in fifty ended in another state."}, "notes": ["The moments are spins alone, and a site's is that within a sphere whose radius is about 0.4 of its atom's shortest bond.", "A label such as F1 counts that element's sites, in the structure's order.", "In our tests on five chlorides and bromides, the gap in r²SCAN with a U was up to 1.5 eV too narrow. We have tested no fluoride, whose gap may be several eV too narrow."], "caution": "Some of these results are doubtful; see the notes after them.", "structure": {"cell": {"a": 5.513, "b": 10.99, "c": 9.16, "beta": 94.55}, "sites": [["Ba", "4e", 0.2277, 0.1678, 0.0411], ["Mn", "4e", 0.188, 0.5642, 0.1197], ["Fe", "4e", 0.3058, 0.6214, 0.7349], ["F", "4e", 0.013, 0.5185, 0.7176], ["F", "4e", 0.0988, 0.735, 0.2129], ["F", "4e", 0.1423, 0.1, 0.5076], ["F", "4e", 0.2871, 0.5961, 0.5235], ["F", "4e", 0.3433, 0.6471, 0.9429], ["F", "4e", 0.4056, 0.2151, 0.7841], ["F", "4e", 0.4922, 0.0296, 0.2531]], "relaxed_in": "r²SCAN+U (U = 1.7 eV on Mn and 2.5 eV on Fe)", "starting_structure": "a measured one from the Crystallography Open Database"}, "values": {"magnetic_order": "ferrimagnetic", "kind_of_order_is_decided_in_this_method": true, "net_moment_μB_per_formula_unit": 0.0, "site_moments_μB": {"Mn": 4.2, "Fe": -4.04, "F1": -0.05, "F2": -0.06, "F3": 0.06, "F4": -0.09, "F5": -0.07, "F6": -0.1, "F7": -0.06}, "list_of_orders": [{"order": "the ground state's order (spins opposed in none of the Mn–Mn pairs at 3.22 Å, all of the Fe–Mn pairs at 3.62 Å, all at 3.66 Å, all at 3.70 Å and all at 3.74 Å)", "energy_meV_per_magnetic_atom": -49}, {"order": "spins opposed in none of the Mn–Mn pairs at 3.22 Å, all of the Fe–Mn pairs at 3.62 Å, none at 3.66 Å, all at 3.70 Å and all at 3.74 Å", "energy_meV_per_magnetic_atom": -40}, {"order": "spins opposed in all of the Mn–Mn pairs at 3.22 Å, all of the Fe–Mn pairs at 3.62 Å, all at 3.66 Å, all at 3.70 Å and none at 3.74 Å", "energy_meV_per_magnetic_atom": -38}, {"order": "parallel spins", "energy_meV_per_magnetic_atom": 0}]}, "ground_state": {"method": "r²SCAN+U", "program": "dft", "energy_above_hull_meV_per_atom": 0}, "notes_on_the_results": {"notes": ["By their coarse meshes of k-points, the list's energies can be several meV off.", "Spins are parallel out to 3.22 Å, and opposed in all of the Fe–Mn pairs at 3.62 Å and in all at 3.66 Å.", "This is the lowest state found from 52 collinear starts. The list's distances and energies, per Mn or Fe atom, are from rougher runs with fewer k-points, on the structure relaxed from parallel spins. With the two compared states relaxed and with the full k-points, this state lies 54 meV per Mn or Fe atom below parallel spins. The list leaves out further states, from −38 up."]}}